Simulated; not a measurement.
{"formula": "Sc4PdPt3", "space_group": "P4/mmm", "property": "orbital make-up of the electronic states", "method": {"name": "r²SCAN, with Löwdin's projections of the states", "program": "our DFT code", "known_error": "In our tests on 61 crystals, our DFT code and VASP agreed within 0.05 eV on a centre and 1 point on a share nine times in ten, but another choice of orbitals often changes a share by 10 to 60% of itself, and typically moves a centre by 0.1 eV, or by 0.3 for an early metal's d and 0.7 for a metal's p."}, "notes": ["Our DFT code projects the states on free atoms' orbitals, made orthogonal by Löwdin's method, and our own script averages over energy, so counts and shares are approximate.", "A shell's centre is the mean energy of the middle 80% of its filled states, over all its element's atoms, and its marks are the means around their 10% and 90% points. Its count includes its share of the bonds, so a formally empty shell has one too.", "Energies are from the Fermi level, and states are counted down to −12 eV, or −17 for Sc 3d. A shell may have gaps between its marks, so its centre is a mean and needn't be a level. Weight in a distant band can pull a mark far out, and the centre too.", "Densities of states are of both spins, and are converged to about 5%, except beside narrow peaks and in dips. Those at the Fermi level are averaged over about 0.1 eV, so beside a steep edge they take in its tail.", "The rest of the states lies in shells that aren't named, such as most elements' outer s, or in no orbital, as between the atoms. Most metals' empty p shells aren't projected on, so their neighbours' counts and shares take in part of that weight.", "The d shell of Sc is wide enough to take in part of the neighbours' states, so its weight in the filled states and at the Fermi level can be too high.", "These states are calculated without spin–orbit coupling, which would split Pt 5d."], "values": {"filled_shells": {"Sc 3d": {"electrons_per_atom": 1.8, "centre_eV": -2.95, "lower_mark_eV": -5.1, "upper_mark_eV": -0.4}, "Pd 4d": {"electrons_per_atom": 9.3, "centre_eV": -3.63, "lower_mark_eV": -4.8, "upper_mark_eV": -2.4}, "Pt 5d": {"electrons_per_atom": 9.0, "centre_eV": -3.87, "lower_mark_eV": -5.0, "upper_mark_eV": -2.4}}, "states_at_the_fermi_level_per_eV_per_atom": 0.56, "mean_states_per_eV_per_atom_in_ranges_from_the_fermi_level": {"−1.5 to 0 eV": 0.43, "−0.3 to 0 eV": 0.54, "0 to 0.3 eV": 0.63, "0 to 1.5 eV": 1.06}, "shares_at_the_fermi_level_percent": {"Sc 3d": 49, "Pt 5d": 15, "Pd 4d": 5, "the rest": 31}, "states_at_the_fermi_level_per_eV_per_atom_of_its_element": {"Sc 3d": 0.55, "Pd 4d": 0.22, "Pt 5d": 0.23}}, "structure": {"cell": {"a": 4.638, "c": 6.594}, "sites": [["Sc", "4i", 0, 0.5, 0.2512], ["Pd", "1a", 0, 0, 0], ["Pt", "1b", 0, 0, 0.5], ["Pt", "1c", 0.5, 0.5, 0], ["Pt", "1d", 0.5, 0.5, 0.5]], "relaxed_in": "r²SCAN", "starting_structure": "a calculated one from the Alexandria database"}, "ground_state": {"method": "r²SCAN", "program": "our DFT code", "energy_above_hull_meV_per_atom": 7, "magnetic_order": "none"}, "notes_on_the_results": {"notes": ["Within 1.5 eV of the Fermi level the density of states, per eV and atom and averaged over about 0.1 eV, is highest (1.71) at the upper end of that range. Within 1.5 eV of the Fermi level it is lowest (0.29) at −1.10 eV."]}, "run_times": {"this_property": ["Our DFT code, r²SCAN single point with density of states (8 atoms, 384 k-points, 1,960-point k-mesh for the density of states): 14 s on 16 vCPUs (AMD EPYC)."]}}